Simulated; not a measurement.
{"material": "amorphous Nb₀.₆Be₀.₄O₁.₆₃N₀.₁₈ on GaN", "family": "amorphous insulators on GaN and silicon carbide", "design": {"channel": "GaN", "host": "Nb", "guest": "Be", "share": 0.4, "nitrogen": 0.1}, "what": "one periodic stack of amorphous Nb₀.₆Be₀.₄O₁.₆₃N₀.₁₈ and GaN(0001), with two interfaces", "formula": "Be16Ga120Nb24H18N128O73", "method": "Quenched from the melt with the learned potential PET-MAD, and partly relaxed in r²SCAN with the channel's inner planes held. The barriers use this stack's line-up, HSE06 edges for the channel, and dielectric-dependent PBE0 edges for the vibrating glass. The channel is two mirrored halves, whose backs are capped with hydrogen and face each other across a gap.", "check_against_measurements": {"summary": "Barriers for holes were compared with 18 photoemission values from three groups, mostly of simple oxides on GaN. A change of insulator within one group's values was 0.63 eV off, against 1.03 eV for predicting no change, but among the metal oxides alone it was hardly better than predicting no change. Barriers for electrons failed the same check (1.6 eV off, no better than no change), and oxynitrides, the interface's own dipole and the other properties are unchecked.", "properties": {"barrier for holes": {"bar": "missed, with an error in a change of 0.63 eV, where 0.5 was allowed and predicting no change gives 1.03", "least_change_taken_as_resolved": "0.65 eV"}}, "failed": {"barrier for electrons": "an error in a change of 1.63 eV, against a bar of 0.50 and 1.60 for predicting no change"}}, "known_limit": "Against 12 measured cases on GaN and SiC, ten of this method's conduction edges were within about 0.8 eV, as often high as low. MgO's was about 3 eV too low, and that of an oxide of Al and Ti 1.5 eV too high. So a change in the barrier for electrons between insulators was no better than predicting none.", "caveats": ["By our own rule, a cell is partly crystallised if its cations' strongest Bragg peak is over half a perfect crystal's. Glassy ones have 0.15 to 0.4 of it, and some lie between.", "The hybrid's gaps of these glasses can miss those of real films by about 2 eV either way. Silica's is 9.9 eV against a measured 8.9 (Afanas'ev and Stesmans, 2000), and MgO's barriers on GaN are 2.3 eV for holes and 0.1 for electrons, against a measured 1.2 and 2.8 (Supardan and colleagues, 2019)."], "quench_ps": 14.1, "partly_crystallised": false, "strongest_bragg_peak_of_the_cations": 0.289, "barriers_ev": {"electrons": 0.49, "holes": 1.095}, "r2scan_gap_at_one_k_point_ev": 2.377, "largest_force_left_ev_angstrom": 0.111, "structure_from_learned_potential": {"lattice_angstrom": [[9.567, 5.524, 0.0], [-9.567, 5.524, 0.0], [0.0, 0.0, 48.628]], "sites_fractional": [["Ga", 0.9927, 0.4957, 0.5783], ["Ga", 0.1645, 0.8369, 0.5768], ["Ga", 0.9996, 0.0004, 0.5775], ["Ga", 0.1567, 0.3309, 0.5789], ["Ga", 0.3319, 0.6705, 0.5779], ["Ga", 0.3304, 0.1675, 0.5766], ["Ga", 0.4977, 0.5005, 0.5761], ["Ga", 0.6691, 0.8378, 0.5802], ["Ga", 0.5031, 0.0072, 0.577], ["Ga", 0.6663, 0.3365, 0.5762], ["Ga", 0.8336, 0.6675, 0.5757], ["Ga", 0.8317, 0.1669, 0.5712], ["N", 0.1619, 0.6651, 0.5654], ["N", 0.3335, 0.0021, 0.5632], ["N", 0.1651, 0.171, 0.5639], ["N", 0.3277, 0.5008, 0.5658], ["N", 0.5016, 0.8355, 0.5651], ["N", 0.4981, 0.3342, 0.5631], ["N", 0.6652, 0.67, 0.565], ["N", 0.8324, 0.9968, 0.5635], ["N", 0.6632, 0.1701, 0.5624], ["N", 0.8321, 0.4999, 0.563], ["N", 0.9993, 0.8339, 0.563], ["N", 0.9994, 0.3371, 0.5624], ["Ga", 0.1656, 0.6662, 0.5244], ["Ga", 0.3335, 0.0004, 0.5236], ["Ga", 0.1664, 0.1675, 0.524], ["Ga", 0.3318, 0.4998, 0.5244], ["Ga", 0.5009, 0.8337, 0.5244], ["Ga", 0.4997, 0.333, 0.5234], ["Ga", 0.6667, 0.6677, 0.5242], ["Ga", 0.8332, 0.9976, 0.5234], ["Ga", 0.6647, 0.167, 0.5227], ["Ga", 0.8336, 0.4997, 0.5234], ["Ga", 0.0004, 0.8337, 0.5234], ["Ga", 0.0015, 0.3353, 0.523], ["N", 0.0, 0.5, 0.5104], ["N", 0.1667, 0.8333, 0.5104], ["N", 0.0, 0.0, 0.5104], ["N", 0.1667, 0.3333, 0.5104], ["N", 0.3333, 0.6667, 0.5104], ["N", 0.3333, 0.1667, 0.5104], ["N", 0.5, 0.5, 0.5104], ["N", 0.6667, 0.8333, 0.5104], ["N", 0.5, 0.0, 0.5104], ["N", 0.6667, 0.3333, 0.5104], ["N", 0.8333, 0.6667, 0.5104], ["N", 0.8333, 0.1667, 0.5104], ["Ga", 0.0, 0.5, 0.4702], ["Ga", 0.1667, 0.8333, 0.4702], ["Ga", 0.0, 0.0, 0.4702], ["Ga", 0.1667, 0.3333, 0.4702], ["Ga", 0.3333, 0.6667, 0.4702], ["Ga", 0.3333, 0.1667, 0.4702], ["Ga", 0.5, 0.5, 0.4702], ["Ga", 0.6667, 0.8333, 0.4702], ["Ga", 0.5, 0.0, 0.4702], ["Ga", 0.6667, 0.3333, 0.4702], ["Ga", 0.8333, 0.6667, 0.4702], ["Ga", 0.8333, 0.1667, 0.4702], ["N", 0.1667, 0.6667, 0.457], ["N", 0.3333, 1.0, 0.457], ["N", 0.1667, 0.1667, 0.457], ["N", 0.3333, 0.5, 0.457], ["N", 0.5, 0.8333, 0.457], ["N", 0.5, 0.3333, 0.457], ["N", 0.6667, 0.6667, 0.457], ["N", 0.8333, 1.0, 0.457], ["N", 0.6667, 0.1667, 0.457], ["N", 0.8333, 0.5, 0.457], ["N", 0.0, 0.8333, 0.457], ["N", 1.0, 0.3333, 0.457], ["Ga", 0.1667, 0.6667, 0.4168], ["Ga", 0.3333, 1.0, 0.4168], ["Ga", 0.1667, 0.1667, 0.4168], ["Ga", 0.3333, 0.5, 0.4168], ["Ga", 0.5, 0.8333, 0.4168], ["Ga", 0.5, 0.3333, 0.4168], ["Ga", 0.6667, 0.6667, 0.4168], ["Ga", 0.8333, 1.0, 0.4168], ["Ga", 0.6667, 0.1667, 0.4168], ["Ga", 0.8333, 0.5, 0.4168], ["Ga", 0.0, 0.8333, 0.4168], ["Ga", 1.0, 0.3333, 0.4168], ["N", 0.0, 0.5, 0.4036], ["N", 0.1667, 0.8333, 0.4036], ["N", 0.0, 0.0, 0.4036], ["N", 0.1667, 0.3333, 0.4036], ["N", 0.3333, 0.6667, 0.4036], ["N", 0.3333, 0.1667, 0.4036], ["N", 0.5, 0.5, 0.4036], ["N", 0.6667, 0.8333, 0.4036], ["N", 0.5, 0.0, 0.4036], ["N", 0.6667, 0.3333, 0.4036], ["N", 0.8333, 0.6667, 0.4036], ["N", 0.8333, 0.1667, 0.4036], ["Ga", 0.0, 0.5, 0.3633], ["Ga", 0.1667, 0.8333, 0.3633], ["Ga", 0.0, 0.0, 0.3633], ["Ga", 0.1667, 0.3333, 0.3633], ["Ga", 0.3333, 0.6667, 0.3633], ["Ga", 0.3333, 0.1667, 0.3633], ["Ga", 0.5, 0.5, 0.3633], ["Ga", 0.6667, 0.8333, 0.3633], ["Ga", 0.5, 0.0, 0.3633], ["Ga", 0.6667, 0.3333, 0.3633], ["Ga", 0.8333, 0.6667, 0.3633], ["Ga", 0.8333, 0.1667, 0.3633], ["N", 0.1667, 0.6667, 0.3502], ["N", 0.3333, 1.0, 0.3502], ["N", 0.1667, 0.1667, 0.3502], ["N", 0.3333, 0.5, 0.3502], ["N", 0.5, 0.8333, 0.3502], ["N", 0.5, 0.3333, 0.3502], ["N", 0.6667, 0.6667, 0.3502], ["N", 0.8333, 1.0, 0.3502], ["N", 0.6667, 0.1667, 0.3502], ["N", 0.8333, 0.5, 0.3502], ["N", 0.0, 0.8333, 0.3502], ["N", 1.0, 0.3333, 0.3502], ["H", 0.3333, 1.0, 0.3292], ["H", 0.1667, 0.1667, 0.3292], ["H", 0.3333, 0.5, 0.3292], ["H", 0.5, 0.8333, 0.3292], ["H", 0.6667, 0.6667, 0.3292], ["H", 0.6667, 0.1667, 0.3292], ["H", 0.8333, 0.5, 0.3292], ["H", 0.0, 0.8333, 0.3292], ["H", 1.0, 0.3333, 0.3292], ["Ga", 0.0046, 0.5045, 0.9989], ["Ga", 0.1651, 0.8363, 0.0007], ["Ga", 0.0009, 0.0007, 0.0009], ["Ga", 0.1707, 0.333, 0.9989], ["Ga", 0.3309, 0.6693, 0.0017], ["Ga", 0.3342, 0.1672, 0.9993], ["Ga", 0.5006, 0.499, 0.0022], ["Ga", 0.6683, 0.835, 0.0012], ["Ga", 0.4971, 0.0022, 0.0001], ["Ga", 0.6704, 0.332, 0.9992], ["Ga", 0.8377, 0.6701, 0.0002], ["Ga", 0.8355, 0.1684, 0.0011], ["N", 0.1673, 0.6708, 0.0138], ["N", 0.3312, 0.0018, 0.0139], ["N", 0.1686, 0.1681, 0.0136], ["N", 0.3326, 0.5013, 0.0134], ["N", 0.5002, 0.836, 0.0132], ["N", 0.504, 0.3334, 0.0128], ["N", 0.6682, 0.6666, 0.0133], ["N", 0.833, 0.0001, 0.0137], ["N", 0.6677, 0.1657, 0.0132], ["N", 0.8356, 0.5007, 0.0122], ["N", 0.0005, 0.8355, 0.0146], ["N", 0.005, 0.3376, 0.0124], ["Ga", 0.1664, 0.6673, 0.0536], ["Ga", 0.3327, 0.0003, 0.0535], ["Ga", 0.1673, 0.167, 0.0533], ["Ga", 0.3324, 0.4996, 0.0535], ["Ga", 0.5001, 0.8342, 0.0534], ["Ga", 0.5006, 0.3325, 0.0532], ["Ga", 0.6675, 0.6668, 0.0535], ["Ga", 0.8336, 0.0001, 0.0537], ["Ga", 0.6667, 0.1664, 0.0533], ["Ga", 0.8339, 0.5001, 0.0528], ["Ga", 0.0004, 0.8338, 0.0538], ["Ga", 0.0015, 0.3346, 0.0529], ["N", 0.0, 0.5, 0.0666], ["N", 0.1667, 0.8333, 0.0666], ["N", 0.0, 0.0, 0.0666], ["N", 0.1667, 0.3333, 0.0666], ["N", 0.3333, 0.6667, 0.0666], ["N", 0.3333, 0.1667, 0.0666], ["N", 0.5, 0.5, 0.0666], ["N", 0.6667, 0.8333, 0.0666], ["N", 0.5, 0.0, 0.0666], ["N", 0.6667, 0.3333, 0.0666], ["N", 0.8333, 0.6667, 0.0666], ["N", 0.8333, 0.1667, 0.0666], ["Ga", 0.0, 0.5, 0.1068], ["Ga", 0.1667, 0.8333, 0.1068], ["Ga", 0.0, 0.0, 0.1068], ["Ga", 0.1667, 0.3333, 0.1068], ["Ga", 0.3333, 0.6667, 0.1068], ["Ga", 0.3333, 0.1667, 0.1068], ["Ga", 0.5, 0.5, 0.1068], ["Ga", 0.6667, 0.8333, 0.1068], ["Ga", 0.5, 0.0, 0.1068], ["Ga", 0.6667, 0.3333, 0.1068], ["Ga", 0.8333, 0.6667, 0.1068], ["Ga", 0.8333, 0.1667, 0.1068], ["N", 0.1667, 0.6667, 0.12], ["N", 0.3333, 1.0, 0.12], ["N", 0.1667, 0.1667, 0.12], ["N", 0.3333, 0.5, 0.12], ["N", 0.5, 0.8333, 0.12], ["N", 0.5, 0.3333, 0.12], ["N", 0.6667, 0.6667, 0.12], ["N", 0.8333, 1.0, 0.12], ["N", 0.6667, 0.1667, 0.12], ["N", 0.8333, 0.5, 0.12], ["N", 0.0, 0.8333, 0.12], ["N", 1.0, 0.3333, 0.12], ["Ga", 0.1667, 0.6667, 0.1602], ["Ga", 0.3333, 1.0, 0.1602], ["Ga", 0.1667, 0.1667, 0.1602], ["Ga", 0.3333, 0.5, 0.1602], ["Ga", 0.5, 0.8333, 0.1602], ["Ga", 0.5, 0.3333, 0.1602], ["Ga", 0.6667, 0.6667, 0.1602], ["Ga", 0.8333, 1.0, 0.1602], ["Ga", 0.6667, 0.1667, 0.1602], ["Ga", 0.8333, 0.5, 0.1602], ["Ga", 0.0, 0.8333, 0.1602], ["Ga", 1.0, 0.3333, 0.1602], ["N", 0.0, 0.5, 0.1734], ["N", 0.1667, 0.8333, 0.1734], ["N", 0.0, 0.0, 0.1734], ["N", 0.1667, 0.3333, 0.1734], ["N", 0.3333, 0.6667, 0.1734], ["N", 0.3333, 0.1667, 0.1734], ["N", 0.5, 0.5, 0.1734], ["N", 0.6667, 0.8333, 0.1734], ["N", 0.5, 0.0, 0.1734], ["N", 0.6667, 0.3333, 0.1734], ["N", 0.8333, 0.6667, 0.1734], ["N", 0.8333, 0.1667, 0.1734], ["Ga", 0.0, 0.5, 0.2136], ["Ga", 0.1667, 0.8333, 0.2136], ["Ga", 0.0, 0.0, 0.2136], ["Ga", 0.1667, 0.3333, 0.2136], ["Ga", 0.3333, 0.6667, 0.2136], ["Ga", 0.3333, 0.1667, 0.2136], ["Ga", 0.5, 0.5, 0.2136], ["Ga", 0.6667, 0.8333, 0.2136], ["Ga", 0.5, 0.0, 0.2136], ["Ga", 0.6667, 0.3333, 0.2136], ["Ga", 0.8333, 0.6667, 0.2136], ["Ga", 0.8333, 0.1667, 0.2136], ["N", 0.1667, 0.6667, 0.2268], ["N", 0.3333, 1.0, 0.2268], ["N", 0.1667, 0.1667, 0.2268], ["N", 0.3333, 0.5, 0.2268], ["N", 0.5, 0.8333, 0.2268], ["N", 0.5, 0.3333, 0.2268], ["N", 0.6667, 0.6667, 0.2268], ["N", 0.8333, 1.0, 0.2268], ["N", 0.6667, 0.1667, 0.2268], ["N", 0.8333, 0.5, 0.2268], ["N", 0.0, 0.8333, 0.2268], ["N", 1.0, 0.3333, 0.2268], ["H", 0.3333, 1.0, 0.2478], ["H", 0.1667, 0.1667, 0.2478], ["H", 0.3333, 0.5, 0.2478], ["H", 0.5, 0.8333, 0.2478], ["H", 0.6667, 0.6667, 0.2478], ["H", 0.6667, 0.1667, 0.2478], ["H", 0.8333, 0.5, 0.2478], ["H", 0.0, 0.8333, 0.2478], ["H", 1.0, 0.3333, 0.2478], ["N", 0.0369, 0.9935, 0.6146], ["Nb", 0.3642, 0.6614, 0.6538], ["O", 0.0865, 0.5409, 0.8573], ["O", 0.6412, 0.8071, 0.9632], ["O", 0.0159, 0.879, 0.7466], ["O", 0.4901, 0.7572, 0.7489], ["O", 0.771, 0.9016, 0.7581], ["O", 0.4238, 0.3538, 0.6669], ["O", 0.6826, 0.8463, 0.6191], ["O", 0.6631, 0.3552, 0.6147], ["O", 0.0981, 0.7524, 0.7063], ["O", 0.8005, 0.3277, 0.8354], ["O", 0.7108, 0.3929, 0.7034], ["Be", 0.3365, 0.3197, 0.9501], ["O", 0.9851, 0.5941, 0.8121], ["Nb", 0.8286, 0.6253, 0.8917], ["O", 0.8032, 0.725, 0.7121], ["O", 0.6755, 0.5157, 0.6585], ["Nb", 0.6961, 0.8878, 0.6565], ["O", 0.8542, 0.6513, 0.6125], ["O", 0.1876, 0.3082, 0.9605], ["Nb", 0.1539, 0.6727, 0.9349], ["O", 0.4893, 0.1625, 0.9144], ["O", 0.4705, 0.4922, 0.9637], ["Nb", 0.9037, 0.2703, 0.6362], ["Nb", 0.4526, 0.4921, 0.8913], ["Be", 0.3611, 0.455, 0.7178], ["O", 0.0105, 0.6853, 0.9169], ["O", 0.4998, 0.8849, 0.6606], ["O", 0.0433, 0.3173, 0.9133], ["O", 0.8861, 0.5687, 0.7443], ["Be", 0.8596, 0.2259, 0.8408], ["Be", 0.1421, 0.7451, 0.6755], ["O", 0.2772, 0.4712, 0.6522], ["Be", 0.3452, 0.8637, 0.62], ["O", 0.6371, 0.5467, 0.8781], ["O", 0.6789, 0.4688, 0.8034], ["Nb", 0.41, 0.031, 0.6888], ["O", 0.5448, 0.6743, 0.6662], ["Be", 0.5442, 0.5242, 0.6735], ["N", 0.9368, 0.3262, 0.7227], ["Nb", 0.8235, 0.4304, 0.8047], ["O", 0.4863, 0.4763, 0.6138], ["Be", 0.0115, 0.097, 0.6754], ["O", 0.0382, 0.2128, 0.7641], ["O", 0.4031, 0.9083, 0.7177], ["Nb", 0.8816, 0.9072, 0.727], ["Nb", 0.1198, 0.43, 0.8803], ["O", 0.4647, 0.0171, 0.9639], ["Nb", 0.4962, 0.3364, 0.6326], ["O", 0.9154, 0.0647, 0.9116], ["Nb", 0.998, 0.1635, 0.9429], ["O", 0.6945, 0.3178, 0.962], ["O", 0.8147, 0.3467, 0.6597], ["Nb", 0.1795, 0.0154, 0.6347], ["O", 0.9525, 0.254, 0.8665], ["O", 0.2073, 0.8638, 0.6143], ["O", 0.3575, 0.1459, 0.7029], ["O", 0.1666, 0.9895, 0.9218], ["Be", 0.6828, 0.2596, 0.6796], ["O", 0.1571, 0.8419, 0.9623], ["O", 0.2899, 0.4425, 0.8686], ["O", 0.2381, 0.6729, 0.6751], ["Nb", 0.0633, 0.7252, 0.7415], ["Be", 0.5728, 0.0397, 0.6435], ["O", 0.7657, 0.1883, 0.9091], ["Be", 0.2933, 0.2315, 0.6862], ["O", 0.2041, 0.693, 0.7541], ["O", 0.8518, 0.786, 0.9095], ["O", 0.0966, 0.3129, 0.6154], ["N", 0.6728, 0.0922, 0.757], ["O", 0.7018, 0.9085, 0.7066], ["Nb", 0.342, 0.0209, 0.9367], ["O", 0.3361, 0.7128, 0.6167], ["O", 0.3448, 0.1865, 0.9615], ["Nb", 0.8434, 0.5371, 0.641], ["O", 0.0182, 0.2398, 0.6628], ["Be", 0.9007, 0.1859, 0.8968], ["O", 0.5413, 0.16, 0.6603], ["N", 0.3395, 0.1744, 0.6163], ["O", 0.9947, 0.0915, 0.7117], ["O", 0.5213, 0.5108, 0.7087], ["Nb", 0.4866, 0.6597, 0.9477], ["Be", 0.3203, 0.6531, 0.7467], ["Nb", 0.9887, 0.855, 0.9397], ["O", 0.3134, 0.8507, 0.9222], ["O", 0.6343, 0.3827, 0.7523], ["O", 0.8695, 0.7083, 0.9635], ["Be", 0.0133, 0.6103, 0.8434], ["O", 0.7323, 0.079, 0.6531], ["Be", 0.6328, 0.485, 0.7751], ["O", 0.6344, 0.6076, 0.7592], ["Nb", 0.8422, 0.1276, 0.7791], ["O", 0.9961, 0.6604, 0.6595], ["O", 0.0468, 0.5412, 0.9621], ["Nb", 0.6902, 0.5289, 0.7236], ["Nb", 0.7504, 0.2799, 0.7343], ["O", 0.9509, 0.4543, 0.6165], ["O", 0.4897, 0.9955, 0.6149], ["O", 0.3828, 0.361, 0.9181], ["Nb", 0.6784, 0.2702, 0.925], ["O", 0.877, 0.9476, 0.667], ["N", 0.8328, 0.121, 0.815], ["Nb", 0.0871, 0.2986, 0.7296], ["O", 0.1919, 0.5761, 0.9084], ["O", 0.7658, 0.4447, 0.9079], ["Be", 0.1575, 0.3266, 0.6446], ["O", 0.8652, 0.1749, 0.9637], ["O", 0.2518, 0.9152, 0.6665], ["Be", 0.6165, 0.7388, 0.7572], ["O", 0.2464, 0.3134, 0.7068], ["O", 0.3335, 0.6721, 0.9622], ["O", 0.2699, 0.4972, 0.7366], ["N", 0.4944, 0.6548, 0.9095], ["N", 0.9959, 0.0032, 0.9619], ["O", 0.8487, 0.3214, 0.7765], ["N", 0.639, 0.1381, 0.7068], ["Nb", 0.5897, 0.9566, 0.7279], ["O", 0.1641, 0.1209, 0.6668], ["O", 0.9298, 0.6616, 0.8607], ["O", 0.8075, 0.1582, 0.608]]}, "structure_after_r2scan": {"lattice_angstrom": [[9.567, 5.524, 0.0], [-9.567, 5.524, 0.0], [0.0, 0.0, 48.628]], "sites_fractional": [["Ga", 0.9941, 0.4943, 0.578], ["Ga", 0.166, 0.8352, 0.5763], ["Ga", 0.0018, 0.9992, 0.5779], ["Ga", 0.1578, 0.33, 0.5782], ["Ga", 0.3334, 0.6701, 0.5779], ["Ga", 0.3321, 0.1664, 0.5764], ["Ga", 0.4992, 0.4996, 0.5761], ["Ga", 0.6709, 0.8369, 0.5806], ["Ga", 0.5036, 0.0053, 0.577], ["Ga", 0.668, 0.3358, 0.576], ["Ga", 0.8352, 0.6665, 0.5758], ["Ga", 0.8322, 0.1657, 0.5713], ["N", 0.1634, 0.6637, 0.5652], ["N", 0.335, 0.0012, 0.563], ["N", 0.1664, 0.1696, 0.5639], ["N", 0.3293, 0.5003, 0.5657], ["N", 0.5036, 0.8346, 0.5651], ["N", 0.4996, 0.3336, 0.563], ["N", 0.6669, 0.6694, 0.5651], ["N", 0.8341, 0.9961, 0.5638], ["N", 0.6637, 0.1687, 0.5624], ["N", 0.8338, 0.4993, 0.5629], ["N", 0.0006, 0.833, 0.5631], ["N", 0.9995, 0.3354, 0.5622], ["Ga", 0.1658, 0.666, 0.5243], ["Ga", 0.3339, 0.0005, 0.5235], ["Ga", 0.1665, 0.1672, 0.524], ["Ga", 0.332, 0.4998, 0.5244], ["Ga", 0.5013, 0.8337, 0.5245], ["Ga", 0.4998, 0.3329, 0.5234], ["Ga", 0.667, 0.6679, 0.5243], ["Ga", 0.8334, 0.9974, 0.5236], ["Ga", 0.6647, 0.1669, 0.5228], ["Ga", 0.8338, 0.4997, 0.5233], ["Ga", 0.0005, 0.8337, 0.5235], ["Ga", 0.0013, 0.335, 0.5229], ["N", 0.0, 0.5, 0.5104], ["N", 0.1667, 0.8333, 0.5104], ["N", 0.0, 0.0, 0.5104], ["N", 0.1667, 0.3333, 0.5104], ["N", 0.3333, 0.6667, 0.5104], ["N", 0.3333, 0.1667, 0.5104], ["N", 0.5, 0.5, 0.5104], ["N", 0.6667, 0.8333, 0.5104], ["N", 0.5, 0.0, 0.5104], ["N", 0.6667, 0.3333, 0.5104], ["N", 0.8333, 0.6667, 0.5104], ["N", 0.8333, 0.1667, 0.5104], ["Ga", 0.0, 0.5, 0.4702], ["Ga", 0.1667, 0.8333, 0.4702], ["Ga", 0.0, 0.0, 0.4702], ["Ga", 0.1667, 0.3333, 0.4702], ["Ga", 0.3333, 0.6667, 0.4702], ["Ga", 0.3333, 0.1667, 0.4702], ["Ga", 0.5, 0.5, 0.4702], ["Ga", 0.6667, 0.8333, 0.4702], ["Ga", 0.5, 0.0, 0.4702], ["Ga", 0.6667, 0.3333, 0.4702], ["Ga", 0.8333, 0.6667, 0.4702], ["Ga", 0.8333, 0.1667, 0.4702], ["N", 0.1667, 0.6667, 0.457], ["N", 0.3333, 1.0, 0.457], ["N", 0.1667, 0.1667, 0.457], ["N", 0.3333, 0.5, 0.457], ["N", 0.5, 0.8333, 0.457], ["N", 0.5, 0.3333, 0.457], ["N", 0.6667, 0.6667, 0.457], ["N", 0.8333, 1.0, 0.457], ["N", 0.6667, 0.1667, 0.457], ["N", 0.8333, 0.5, 0.457], ["N", 0.0, 0.8333, 0.457], ["N", 1.0, 0.3333, 0.457], ["Ga", 0.1667, 0.6667, 0.4168], ["Ga", 0.3333, 1.0, 0.4168], ["Ga", 0.1667, 0.1667, 0.4168], ["Ga", 0.3333, 0.5, 0.4168], ["Ga", 0.5, 0.8333, 0.4168], ["Ga", 0.5, 0.3333, 0.4168], ["Ga", 0.6667, 0.6667, 0.4168], ["Ga", 0.8333, 1.0, 0.4168], ["Ga", 0.6667, 0.1667, 0.4168], ["Ga", 0.8333, 0.5, 0.4168], ["Ga", 0.0, 0.8333, 0.4168], ["Ga", 1.0, 0.3333, 0.4168], ["N", 0.0, 0.5, 0.4036], ["N", 0.1667, 0.8333, 0.4036], ["N", 0.0, 0.0, 0.4036], ["N", 0.1667, 0.3333, 0.4036], ["N", 0.3333, 0.6667, 0.4036], ["N", 0.3333, 0.1667, 0.4036], ["N", 0.5, 0.5, 0.4036], ["N", 0.6667, 0.8333, 0.4036], ["N", 0.5, 0.0, 0.4036], ["N", 0.6667, 0.3333, 0.4036], ["N", 0.8333, 0.6667, 0.4036], ["N", 0.8333, 0.1667, 0.4036], ["Ga", 0.0, 0.5, 0.3633], ["Ga", 0.1667, 0.8333, 0.3633], ["Ga", 0.0, 0.0, 0.3633], ["Ga", 0.1667, 0.3333, 0.3633], ["Ga", 0.3333, 0.6667, 0.3633], ["Ga", 0.3333, 0.1667, 0.3633], ["Ga", 0.5, 0.5, 0.3633], ["Ga", 0.6667, 0.8333, 0.3633], ["Ga", 0.5, 0.0, 0.3633], ["Ga", 0.6667, 0.3333, 0.3633], ["Ga", 0.8333, 0.6667, 0.3633], ["Ga", 0.8333, 0.1667, 0.3633], ["N", 0.1667, 0.6667, 0.3502], ["N", 0.3333, 1.0, 0.3502], ["N", 0.1667, 0.1667, 0.3502], ["N", 0.3333, 0.5, 0.3502], ["N", 0.5, 0.8333, 0.3502], ["N", 0.5, 0.3333, 0.3502], ["N", 0.6667, 0.6667, 0.3502], ["N", 0.8333, 1.0, 0.3502], ["N", 0.6667, 0.1667, 0.3502], ["N", 0.8333, 0.5, 0.3502], ["N", 0.0, 0.8333, 0.3502], ["N", 1.0, 0.3333, 0.3502], ["H", 0.3333, 1.0, 0.3292], ["H", 0.1667, 0.1667, 0.3292], ["H", 0.3333, 0.5, 0.3292], ["H", 0.5, 0.8333, 0.3292], ["H", 0.6667, 0.6667, 0.3292], ["H", 0.6667, 0.1667, 0.3292], ["H", 0.8333, 0.5, 0.3292], ["H", 0.0, 0.8333, 0.3292], ["H", 1.0, 0.3333, 0.3292], ["Ga", 0.0038, 0.5026, 0.9988], ["Ga", 0.1646, 0.8345, 0.0004], ["Ga", 0.0007, 0.999, 0.0009], ["Ga", 0.1697, 0.3311, 0.9989], ["Ga", 0.3301, 0.6679, 0.0014], ["Ga", 0.3333, 0.1652, 0.9994], ["Ga", 0.5003, 0.4973, 0.002], ["Ga", 0.6674, 0.8332, 0.0009], ["Ga", 0.4966, 0.0007, 0.9999], ["Ga", 0.6703, 0.3305, 0.9989], ["Ga", 0.8377, 0.6689, 0.0], ["Ga", 0.8346, 0.1664, 0.001], ["N", 0.1667, 0.6693, 0.0137], ["N", 0.3308, 0.0001, 0.0138], ["N", 0.1683, 0.1668, 0.0137], ["N", 0.3322, 0.5002, 0.0132], ["N", 0.4997, 0.8345, 0.013], ["N", 0.5036, 0.3318, 0.0127], ["N", 0.6679, 0.6653, 0.0132], ["N", 0.8324, 0.9984, 0.0137], ["N", 0.6671, 0.1642, 0.0131], ["N", 0.8352, 0.4994, 0.0122], ["N", 0.0006, 0.8341, 0.0145], ["N", 0.0043, 0.3356, 0.0123], ["Ga", 0.1663, 0.6672, 0.0535], ["Ga", 0.3326, 0.0001, 0.0534], ["Ga", 0.1672, 0.1668, 0.0533], ["Ga", 0.3323, 0.4995, 0.0535], ["Ga", 0.5, 0.8341, 0.0533], ["Ga", 0.5006, 0.3324, 0.0531], ["Ga", 0.6675, 0.6667, 0.0534], ["Ga", 0.8334, 0.9998, 0.0536], ["Ga", 0.6665, 0.1662, 0.0532], ["Ga", 0.8337, 0.4999, 0.0527], ["Ga", 0.0004, 0.8337, 0.0538], ["Ga", 0.0014, 0.3343, 0.0528], ["N", 0.0, 0.5, 0.0666], ["N", 0.1667, 0.8333, 0.0666], ["N", 0.0, 0.0, 0.0666], ["N", 0.1667, 0.3333, 0.0666], ["N", 0.3333, 0.6667, 0.0666], ["N", 0.3333, 0.1667, 0.0666], ["N", 0.5, 0.5, 0.0666], ["N", 0.6667, 0.8333, 0.0666], ["N", 0.5, 0.0, 0.0666], ["N", 0.6667, 0.3333, 0.0666], ["N", 0.8333, 0.6667, 0.0666], ["N", 0.8333, 0.1667, 0.0666], ["Ga", 0.0, 0.5, 0.1068], ["Ga", 0.1667, 0.8333, 0.1068], ["Ga", 0.0, 0.0, 0.1068], ["Ga", 0.1667, 0.3333, 0.1068], ["Ga", 0.3333, 0.6667, 0.1068], ["Ga", 0.3333, 0.1667, 0.1068], ["Ga", 0.5, 0.5, 0.1068], ["Ga", 0.6667, 0.8333, 0.1068], ["Ga", 0.5, 0.0, 0.1068], ["Ga", 0.6667, 0.3333, 0.1068], ["Ga", 0.8333, 0.6667, 0.1068], ["Ga", 0.8333, 0.1667, 0.1068], ["N", 0.1667, 0.6667, 0.12], ["N", 0.3333, 1.0, 0.12], ["N", 0.1667, 0.1667, 0.12], ["N", 0.3333, 0.5, 0.12], ["N", 0.5, 0.8333, 0.12], ["N", 0.5, 0.3333, 0.12], ["N", 0.6667, 0.6667, 0.12], ["N", 0.8333, 1.0, 0.12], ["N", 0.6667, 0.1667, 0.12], ["N", 0.8333, 0.5, 0.12], ["N", 0.0, 0.8333, 0.12], ["N", 1.0, 0.3333, 0.12], ["Ga", 0.1667, 0.6667, 0.1602], ["Ga", 0.3333, 1.0, 0.1602], ["Ga", 0.1667, 0.1667, 0.1602], ["Ga", 0.3333, 0.5, 0.1602], ["Ga", 0.5, 0.8333, 0.1602], ["Ga", 0.5, 0.3333, 0.1602], ["Ga", 0.6667, 0.6667, 0.1602], ["Ga", 0.8333, 1.0, 0.1602], ["Ga", 0.6667, 0.1667, 0.1602], ["Ga", 0.8333, 0.5, 0.1602], ["Ga", 0.0, 0.8333, 0.1602], ["Ga", 1.0, 0.3333, 0.1602], ["N", 0.0, 0.5, 0.1734], ["N", 0.1667, 0.8333, 0.1734], ["N", 0.0, 0.0, 0.1734], ["N", 0.1667, 0.3333, 0.1734], ["N", 0.3333, 0.6667, 0.1734], ["N", 0.3333, 0.1667, 0.1734], ["N", 0.5, 0.5, 0.1734], ["N", 0.6667, 0.8333, 0.1734], ["N", 0.5, 0.0, 0.1734], ["N", 0.6667, 0.3333, 0.1734], ["N", 0.8333, 0.6667, 0.1734], ["N", 0.8333, 0.1667, 0.1734], ["Ga", 0.0, 0.5, 0.2136], ["Ga", 0.1667, 0.8333, 0.2136], ["Ga", 0.0, 0.0, 0.2136], ["Ga", 0.1667, 0.3333, 0.2136], ["Ga", 0.3333, 0.6667, 0.2136], ["Ga", 0.3333, 0.1667, 0.2136], ["Ga", 0.5, 0.5, 0.2136], ["Ga", 0.6667, 0.8333, 0.2136], ["Ga", 0.5, 0.0, 0.2136], ["Ga", 0.6667, 0.3333, 0.2136], ["Ga", 0.8333, 0.6667, 0.2136], ["Ga", 0.8333, 0.1667, 0.2136], ["N", 0.1667, 0.6667, 0.2268], ["N", 0.3333, 1.0, 0.2268], ["N", 0.1667, 0.1667, 0.2268], ["N", 0.3333, 0.5, 0.2268], ["N", 0.5, 0.8333, 0.2268], ["N", 0.5, 0.3333, 0.2268], ["N", 0.6667, 0.6667, 0.2268], ["N", 0.8333, 1.0, 0.2268], ["N", 0.6667, 0.1667, 0.2268], ["N", 0.8333, 0.5, 0.2268], ["N", 0.0, 0.8333, 0.2268], ["N", 1.0, 0.3333, 0.2268], ["H", 0.3333, 1.0, 0.2478], ["H", 0.1667, 0.1667, 0.2478], ["H", 0.3333, 0.5, 0.2478], ["H", 0.5, 0.8333, 0.2478], ["H", 0.6667, 0.6667, 0.2478], ["H", 0.6667, 0.1667, 0.2478], ["H", 0.8333, 0.5, 0.2478], ["H", 0.0, 0.8333, 0.2478], ["H", 1.0, 0.3333, 0.2478], ["N", 0.0388, 0.9897, 0.615], ["Nb", 0.3692, 0.6551, 0.6532], ["O", 0.0786, 0.5264, 0.8577], ["O", 0.6395, 0.8017, 0.963], ["O", 0.016, 0.8826, 0.7415], ["O", 0.4925, 0.7498, 0.7476], ["O", 0.77, 0.8955, 0.753], ["O", 0.4285, 0.3479, 0.6666], ["O", 0.6905, 0.8448, 0.6196], ["O", 0.6672, 0.3538, 0.6143], ["O", 0.1081, 0.7545, 0.7046], ["O", 0.7933, 0.3081, 0.8358], ["O", 0.7138, 0.3856, 0.7026], ["Be", 0.3327, 0.3126, 0.9502], ["O", 0.9795, 0.5784, 0.8126], ["Nb", 0.8259, 0.6132, 0.8922], ["O", 0.8009, 0.7152, 0.7085], ["O", 0.681, 0.5128, 0.6585], ["Nb", 0.7011, 0.8834, 0.6574], ["O", 0.8565, 0.6487, 0.6124], ["O", 0.184, 0.302, 0.9606], ["Nb", 0.1532, 0.6674, 0.935], ["O", 0.4879, 0.1556, 0.9142], ["O", 0.4668, 0.4873, 0.9637], ["Nb", 0.9069, 0.2678, 0.636], ["Nb", 0.4488, 0.4815, 0.8917], ["Be", 0.3668, 0.4522, 0.7172], ["O", 0.0085, 0.6796, 0.917], ["O", 0.5073, 0.8803, 0.6601], ["O", 0.0342, 0.3086, 0.9136], ["O", 0.8936, 0.5774, 0.7418], ["Be", 0.8602, 0.2126, 0.8404], ["Be", 0.1499, 0.7393, 0.6742], ["O", 0.2806, 0.4655, 0.6505], ["Be", 0.346, 0.8615, 0.6207], ["O", 0.6333, 0.5316, 0.8796], ["O", 0.6777, 0.4573, 0.8026], ["Nb", 0.417, 0.0239, 0.6885], ["O", 0.5479, 0.6678, 0.6655], ["Be", 0.5494, 0.5195, 0.6733], ["N", 0.9375, 0.3179, 0.7241], ["Nb", 0.8188, 0.4141, 0.8055], ["O", 0.491, 0.474, 0.6136], ["Be", 0.0192, 0.0975, 0.6757], ["O", 0.0515, 0.2162, 0.7638], ["O", 0.4069, 0.9046, 0.7182], ["Nb", 0.882, 0.9049, 0.7211], ["Nb", 0.1143, 0.4183, 0.8807], ["O", 0.4641, 0.0115, 0.9635], ["Nb", 0.4997, 0.3329, 0.6322], ["O", 0.9185, 0.0555, 0.9119], ["Nb", 0.9951, 0.1564, 0.9432], ["O", 0.691, 0.3123, 0.9618], ["O", 0.8182, 0.3426, 0.6593], ["Nb", 0.1822, 0.0113, 0.6347], ["O", 0.9498, 0.2386, 0.8664], ["O", 0.2095, 0.8623, 0.6135], ["O", 0.362, 0.1377, 0.7021], ["O", 0.1639, 0.9826, 0.9215], ["Be", 0.6861, 0.2557, 0.6795], ["O", 0.1574, 0.8377, 0.9621], ["O", 0.2858, 0.4333, 0.8692], ["O", 0.2451, 0.6667, 0.6752], ["Nb", 0.0711, 0.7313, 0.7397], ["Be", 0.5782, 0.0343, 0.6432], ["O", 0.759, 0.171, 0.9089], ["Be", 0.2994, 0.2263, 0.6862], ["O", 0.2071, 0.6922, 0.7527], ["O", 0.8464, 0.7745, 0.9094], ["O", 0.0972, 0.308, 0.6146], ["N", 0.6747, 0.0865, 0.7569], ["O", 0.6953, 0.8992, 0.7038], ["Nb", 0.3399, 0.0148, 0.9366], ["O", 0.3387, 0.7111, 0.6167], ["O", 0.3403, 0.1792, 0.9615], ["Nb", 0.8473, 0.5336, 0.6405], ["O", 0.0225, 0.2345, 0.6618], ["Be", 0.8973, 0.1744, 0.897], ["O", 0.5475, 0.1546, 0.6598], ["N", 0.3424, 0.1713, 0.6161], ["O", 0.0005, 0.099, 0.7107], ["O", 0.525, 0.5062, 0.708], ["Nb", 0.4836, 0.6548, 0.9478], ["Be", 0.3229, 0.6516, 0.7455], ["Nb", 0.9857, 0.8491, 0.939], ["O", 0.3113, 0.8453, 0.9217], ["O", 0.6467, 0.3789, 0.7514], ["O", 0.8686, 0.7035, 0.9633], ["Be", 0.007, 0.5976, 0.8439], ["O", 0.7403, 0.0733, 0.6532], ["Be", 0.6414, 0.4807, 0.7741], ["O", 0.6417, 0.6023, 0.7578], ["Nb", 0.8538, 0.1279, 0.7772], ["O", 0.0031, 0.6549, 0.6587], ["O", 0.0448, 0.5364, 0.9621], ["Nb", 0.6977, 0.5262, 0.7222], ["Nb", 0.749, 0.2707, 0.7344], ["O", 0.9547, 0.4519, 0.616], ["O", 0.4916, 0.9914, 0.6149], ["O", 0.377, 0.3504, 0.9184], ["Nb", 0.6776, 0.2585, 0.9251], ["O", 0.8839, 0.938, 0.6709], ["N", 0.8431, 0.1178, 0.8128], ["Nb", 0.0946, 0.299, 0.7292], ["O", 0.1868, 0.5671, 0.9086], ["O", 0.7709, 0.432, 0.9076], ["Be", 0.1599, 0.3217, 0.6434], ["O", 0.8604, 0.1678, 0.9635], ["O", 0.2617, 0.9095, 0.6648], ["Be", 0.622, 0.7329, 0.7549], ["O", 0.2546, 0.309, 0.7067], ["O", 0.3305, 0.6692, 0.962], ["O", 0.2738, 0.4964, 0.7349], ["N", 0.4893, 0.6448, 0.9097], ["N", 0.9951, 0.9972, 0.9621], ["O", 0.8498, 0.3163, 0.7762], ["N", 0.6416, 0.1291, 0.7062], ["Nb", 0.5933, 0.95, 0.7281], ["O", 0.1692, 0.1162, 0.667], ["O", 0.9251, 0.6512, 0.8608], ["O", 0.8053, 0.1577, 0.608]]}, "definitions": "The barrier for holes is the channel's valence edge less the insulator's, and that for electrons is the insulator's conduction edge less the channel's. By our own rule, the glass's valence edge passes over one filled level for every 20 anions, which in oxides usually puts it 0.2 to 0.7 eV under the highest, and with nitrogen can put it further. Its conduction edge passes over up to as many empty levels that are spread over fewer than ten atoms.", "run_times": ["r²SCAN and HSE06 on the channel's crystal (4 atoms): 11 s on 16 vCPUs (Intel Xeon).", "melt, quench and vibrations of the glass with PET-MAD, 6 runs (112 atoms): 2,159 to 2,585 s each on 4 vCPUs (AMD EPYC).", "r²SCAN relaxation of the glass in the DFT code, 6 runs (112 atoms): 239 to 349 s each on 16 vCPUs (Intel Xeon).", "levels of the glass in the DFT code, once with HSE06 and twice with dielectric-dependent PBE0, 6 runs (112 atoms): 391 to 538 s each on 16 vCPUs (Intel Xeon).", "melt and quench of the insulator on the channel with PET-MAD, 10 runs (289 atoms): 562 to 2,590 s each on 16 vCPUs (AMD EPYC, Intel Xeon).", "r²SCAN relaxation of the stack in the DFT code, 10 runs (379 atoms): 465 to 917 s each on 16 vCPUs (Intel Xeon)."]}